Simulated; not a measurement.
{"formula": "Y4RuIn2", "space_group": "C2/m", "property": "Mössbauer parameters", "of": {"nucleus": "99Ru"}, "method": {"name": "r²SCAN", "program": "dft", "known_error": "In our tests its isomer shifts missed 11 measured ones by 0.06 mm/s on average, of a range of 1.9."}, "notes": ["The parameters are for atoms at rest. Velocities are for the γ ray of 89.4 keV. The coupling is eQVzz, for the excited level's tabulated quadrupole moment Q of +231 mb (Stone, IAEA, INDC(NDS)-0833, 2021).", "The isomer shift is against Ru metal, from the density at the nucleus by a straight line that is fitted to the measured shifts of 11 sites. Four of those are complex ions, which we calculated in salts of our own choice. We haven't compared this nucleus's calculated couplings with measured ones.", "Spin–orbit coupling is left out, which can move the gradients at and beside In. In our tests it moved some heavy elements' by next to nothing, and Bi's in Bi₂Se₃ by over half."], "structure": {"cell": {"a": 11.268, "b": 4.705, "c": 8.707, "beta": 125.39}, "sites": [["Y", "4i", 0.0717, 0, 0.355], ["Y", "4i", 0.3304, 0, 0.9401], ["Ru", "2a", 0, 0, 0], ["In", "4i", 0.3446, 0, 0.3275]], "relaxed_in": "r²SCAN", "starting_structure": "a calculated one from the Alexandria database"}, "values": {"sites": {"Ru": {"isomer_shift_mm_per_s": 0.17, "quadrupole_coupling_mm_per_s": -0.89, "Vzz_1e21_V_per_m2": -11.5, "asymmetry": 0.45, "Vzz_axis": "at 89° to its shortest bond (to Y)"}}}, "ground_state": {"method": "r²SCAN", "program": "dft", "energy_above_hull_meV_per_atom": 48, "magnetic_order": "none"}, "notes_on_the_results": {"notes": ["By Löwdin's projections, Ru's d orbitals hold 7.60 electrons, and dxy + dx²−y² − (dxz + dyz)/2 − dz² is +0.05, with z along the axis of Vzz. These counts move charge from anions to cations, so they compare only between sites with like neighbours, and to about 0.03 electron. A positive imbalance makes Vzz more positive, but uneven p orbitals, which aren't counted, often outweigh it."]}, "run_times": {"this_property": ["r²SCAN single point with electric field gradients, 2 runs (7 atoms): 17 s (1,080 k-points) and 35 s (2,430 k-points) on 16 vCPUs (AMD EPYC).", "r²SCAN single point (7 atoms, 540 k-points): 12 s on 16 vCPUs (AMD EPYC).", "Together these used 17 vCPU-minutes."]}}